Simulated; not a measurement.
{"formula": "HgCdTe2", "space_group": "P3m1", "property": "point defect", "of": {"defect": "La on Hg's site"}, "method": {"name": "r²SCAN+rVV10 supercell at one k-point, searched from several starting structures in PBEsol, corrected for its size, and set against HSE06's band edges", "program": "VASP 6.6.1, with our DFT code for the band edges and the permittivity, and pydefect 0.10.1 for the correction", "known_error": "Twenty donors' levels were 0.15 eV from measured ones on average, but the seven deeper than 0.1 eV were 0.4 off and the worst 1.4; formation energies were 0.5 eV off for Schottky and Frenkel pairs, nearly all in halides, and a like calculation of neutral oxygen vacancies was 0.8 eV off."}, "notes": ["Charges from +1 to −1 were calculated, in a supercell of 48 atoms whose images lie 11.9 Å apart. There, at one mean-value k-point, away from Γ, VASP relaxed twelve defect structures with PBEsol, and then, with r²SCAN+rVV10, the best at each charge that the defect held. A relaxation stops, often at its first step in the second functional, once it is predicted to gain under 4 meV more in the first or 8 meV in the second, and that gain is counted. One that runs out of steps may have up to 50 meV left. The size correction (after Kumagai and Oba) uses a static permittivity of 14.0 to 14.4 by axis, from our DFT code's perturbation theory with r²SCAN. That functional gives this crystal a direct gap of only 0.24 eV, so the permittivity is a rough one, from a coarse k-mesh that avoids the points of high symmetry.", "The remaining notes are on the crystal's structure and ground state.", "With spin–orbit coupling a gap in r²SCAN+rVV10 is usually too narrow, so it needn't be nearer the real one than the gap without."], "caution": "Some of these results are doubtful; see the notes after them.", "values": {"host_band_gap_eV": 0.61, "stable_charges": [1, 0], "transition_levels": [{"charges": "+1/0", "above_valence_band_eV": 0.61, "below_conduction_band_eV": 0.0, "kind": "shallow donor"}], "formation_energy_with_fermi_level_at_valence_band_top_eV": {"+1": 0.89, "0": 1.5}, "formation_energy_with_fermi_level_in_mid_gap_eV": 1.19, "growth_for_these_energies": {"favours_the_defect": "most", "chemical_potentials_from_elements_at_0_K_eV": {"La": -4.28, "Hg": 0.0}, "in_equilibrium_with": ["the phases into which the crystal would decompose, in its place", "elemental Hg", "solid HgTe from the Materials Project", "solid LaTe₂ from the Materials Project"]}}, "structure": {"cell": {"a": 4.606, "c": 7.556}, "sites": [["Hg", "1a", 0, 0, 0], ["Cd", "1b", "1/3", "2/3", 0.4985], ["Te", "1a", 0, 0, 0.3747], ["Te", "1b", "1/3", "2/3", 0.8731]], "relaxed_in": "r²SCAN+rVV10", "starting_structure": "a calculated one from the Open Quantum Materials Database"}, "ground_state": {"method": "r²SCAN+rVV10", "program": "our DFT code", "energy_above_hull_meV_per_atom": 9, "magnetic_order": "none"}, "notes_on_the_results": {"notes": ["Aligned by the mean electrostatic potential, HSE06's valence-band top lies 0.20 eV below r²SCAN+rVV10's, and its conduction-band bottom 0.21 eV above r²SCAN+rVV10's, whose gap is 0.20 eV with the supercell's settings. Spin–orbit coupling is left out, and may narrow that gap by up to a few tenths of an eV. Unless it is said below, a deep level stays put while those edges move, so its depth changes by that edge's shift.", "The level (+1/0) is shallow: no deeper state of its electron was found by a search that began in PBEsol, and a hydrogen-like model with a calculated band mass of 0.061 free-electron masses binds it by under 0.01 eV.", "At a charge of +1, it has 4 Te at 3.09 to 3.23 Å, where Hg had 4 Te at 2.83 Å, and lies 0.7 Å off the site.", "These energies put the crystal 9 meV per atom above its competing phases of other formulas, which is within the functional's error, so it is taken as level with them, which narrows the chemical potentials' range or fixes them.", "Where La has a partly filled d or f shell, its levels are less sure, since r²SCAN misplaces such a shell. At a charge of −1 the extra electrons spread widely from each of the search's usual starting structures that settled in PBEsol, whose conduction band lies too low. So four distorted starting structures were relaxed again at a k-point where that band lies 0.44 eV higher. The lowest structure that kept those electrons localised was relaxed in r²SCAN+rVV10 at the usual k-point, and kept them there too.", "With the Fermi level at the valence-band top, the formation energy is 2.94 eV at a charge of −1. By these runs that charge is never stable, and in a larger cell the defect may not keep it.", "With so narrow a gap in r²SCAN the bands are far from parabolic, so the band mass is rough, and so is a shallow level's depth. Only the nearest neighbours are listed, so longer bonds may be left out.", "Another form of this crystal is 5 meV per atom lower, so this one may be unstable to a distortion that this supercell can't hold.", "The remaining notes are on the crystal's structure and ground state.", "In r²SCAN+rVV10, a gap as narrow as this crystal's is often half the real one, or less."]}, "run_times": {"this_property": ["Our DFT code, r²SCAN single point, 2 runs (4 atoms): 4 s (75 k-points) and 8 s (320 k-points) on 4 vCPUs (AMD EPYC).", "Our DFT code, r²SCAN single point with band energies, 4 runs (4 atoms, 196 k-points): from 7 s (bands at 7 k-points) to 11 s (bands at 117 k-points) on 4 vCPUs (AMD EPYC), summing to 35 s.", "Our DFT code, HSE06 single point (4 atoms, 144 k-points): 26 s on 16 vCPUs (AMD EPYC).", "Our DFT code, HSE06 single point with band energies (4 atoms, 144 k-points, bands at 4 k-points): 45 s on 16 vCPUs (AMD EPYC).", "Our DFT code, r²SCAN DFPT permittivity and Born charges with their ground state (4 atoms, 75 k-points): 2.5 min on 4 vCPUs (AMD EPYC).", "Our DFT code, r²SCAN DFPT Γ-point phonons with their ground state (4 atoms, 75 k-points): 6.7 min on 4 vCPUs (AMD EPYC).", "pydefect, finite-size charge corrections, 12 runs: 2 to 3 s each on 4 vCPUs, summing to 27 s.", "Its runs, timed or not, include those on the perfect crystal, and any on an element, but not those behind its hull of competing phases."]}}